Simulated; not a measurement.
{"title": "Ca in place of In, by its depth in InN(0001)-2×2 with In adatoms", "sort": "surface segregation", "process": "epitaxy on InN from the vapour, or its doping, pretreatment or contamination", "equation": "Ca (deep) + In (shallow) → Ca (shallow) + In (deep)", "surface": "InN(0001)-2×2 with In adatoms: the face that ends in In, with one adatom over a second-layer atom (the T4 site) and one rest atom in each 2×2 unit. It is clean.", "series": [{"series": "surface segregation, as the dopant changes (its sublattice: cation sites; crystal: InN; face: (0001)-2×2 with metal adatoms; cover: none)", "what_changes": "the dopant", "here": "Ca"}, {"series": "surface segregation, as the crystal changes (dopant: Ca; its sublattice: cation sites; face: (0001)-2×2 with metal adatoms; cover: none)", "what_changes": "the crystal", "here": "InN"}, {"series": "surface segregation, as the face changes (dopant: Ca; its sublattice: cation sites; crystal: InN; cover: none)", "what_changes": "the face", "here": "(0001)-2×2 with metal adatoms"}], "method": {"slab": "The slab has 10 atomic layers, and was built at the bulk's r²SCAN+rVV10 lattice constants. Its lowest two layers are held, as is the underside's ending of H on three dangling bonds in four and BF₃ on the fourth. The top's reconstruction and cover were chosen, and weren't tested against others. The dopant was relaxed from the lattice's sites. No other form, such as an interstitial, was searched for. For this record DFT relaxed all but the 45 held atoms of the slab's 144 (CaIn₆₂B₃N₆₀H₉F₉), in a periodic cell of 12.25 by 12.25 Å at 120° (1.30 nm²) that is 30 Å high.", "dft": "Plane-wave PAW DFT in our DFT code, with a cutoff of 570 eV (around which the plane waves fade out), a 2×2 mesh of k-points shifted from Γ by 0.5 and 0.5 of a step, Gaussian smearing of 0.02 eV and a dipole correction. Structures were converged on r²SCAN+rVV10's own forces, to 0.03 eV/Å unless a doubt says otherwise, by our optimiser, in which a learned potential only chooses the next point. Each energy is then a single point with a search for lower electronic states, magnetic ones included. The values in HSE06-D3(BJ), rev-vdW-DF2 and RPBE are such single points on r²SCAN+rVV10's structures, and not those methods' own minima or saddles. RPBE has no dispersion term, so can put a state that dispersion binds, as it does a large adsorbed molecule, far too high.", "search": "Each slab was relaxed by DFT from the built lattice, with no search for rebuilt forms, so a lower form may exist.", "warnings": "The optimiser's points go through the program's interface for dynamics, which can warn of a trajectory's energy whenever the search jumps to an unrelated structure. A real change of electronic state at a given structure shows against its single point, and is then listed as a doubt."}, "known_errors": ["This sort of step missed our check against measurements. Against 6 measured segregation enthalpies on Si(001) and Ge(001), r²SCAN+rVV10 was off by 0.29 eV on average (53% of their mean size), and too low in 4. On the same structures the error was 0.30 eV (53%) in HSE06-D3(BJ), 0.26 eV (47%) in rev-vdW-DF2, 0.28 eV (51%) in RPBE. Of 9 differences over 0.3 eV between those cases, r²SCAN+rVV10 had the right sign in 8, and was off by 0.39 eV (72%) on average. The references are all one laboratory's, from growth that may not have reached equilibrium, and no compound was checked.", "On our structures, mostly of non-metals, VASP's single points repeated 133 of r²SCAN+rVV10's barriers to 0.008 eV on average (1% of their mean size), and 159 reaction energies to 0.012 eV (1%). A finer k-mesh moved such values by under 0.01 eV on average (under 1%), and by 0.17 eV at most.", "Segregation energies can depend more on the k-mesh than that average, where the dopant gives a carrier. A dopant can also give its carrier to the surface's own states, and its energy then needn't have levelled off by the deep reference's layer.", "Energies are electronic ones, extrapolated to no smearing, with no zero-point, thermal or entropy terms and no spin–orbit coupling. They hold for this slab and coverage, and the slab's size wasn't varied for this case."], "doubts": ["This thin slab has an unscreened field from the crystal's polarisation, which a thick film lacks. It shifts a charged dopant's energy with depth, so these values aren't a thick film's.", "Some of these results are doubtful; see the notes after them."], "values": [{"quantity": "segregation energy to an adatom's place", "definition": "The neutral slab's energy with the Ca atom there, less that with it in the fifth atomic layer, so it's negative where the shallower site is favoured. There is one Ca atom to 130 Å² of the face, so neither state is the dilute bulk's. Where a layer has several such sites, the lowest counts.", "eV": {"r²SCAN+rVV10": 1.07, "HSE06-D3(BJ)": 1.27, "rev-vdW-DF2": 1.16, "RPBE": 1.27}, "agreement": "The slab's 3 methods with dispersion agree on the sign, and span 0.20 eV, or 19% of r²SCAN+rVV10's value. RPBE, without dispersion, has the same sign as r²SCAN+rVV10."}, {"quantity": "segregation energy to the top atomic layer (a site that bears an adatom)", "definition": "As for the value before, at this site.", "eV": {"r²SCAN+rVV10": -0.61, "HSE06-D3(BJ)": -0.57, "rev-vdW-DF2": -0.7, "RPBE": -0.67}, "agreement": "The slab's 3 methods with dispersion agree on the sign, and span 0.13 eV, or 21% of r²SCAN+rVV10's value. RPBE, without dispersion, has the same sign as r²SCAN+rVV10."}, {"quantity": "segregation energy to the top atomic layer (a threefold site)", "definition": "As for the value before, at this site.", "eV": {"r²SCAN+rVV10": -0.9, "HSE06-D3(BJ)": -0.79, "rev-vdW-DF2": -0.79, "RPBE": -0.83}, "agreement": "The slab's 3 methods with dispersion agree on the sign, and span 0.11 eV, or 12% of r²SCAN+rVV10's value. RPBE, without dispersion, has the same sign as r²SCAN+rVV10."}, {"quantity": "segregation energy to the third atomic layer", "definition": "As for the value before, at this site.", "eV": {"r²SCAN+rVV10": -0.01, "HSE06-D3(BJ)": 0.02, "rev-vdW-DF2": -0.08, "RPBE": -0.12}, "agreement": "The slab's 3 methods with dispersion lie on both sides of zero, and span 0.10 eV."}], "notes": ["In HSE06-D3(BJ) the total moment of 5 of the states doesn't fit the number of electrons, since levels are partly filled over the k-points. A state with a gap may lie lower in that method.", "rev-vdW-DF2's values are less sure, since the program warned of the state “Ca in the top atomic layer (a threefold site)”, the state “Ca in the third atomic layer” and the state “Ca in the fifth atomic layer” (unconfirmed state).", "RPBE's values are less sure, since the program warned of the state “Ca in the top atomic layer (a threefold site)”, the state “Ca in the third atomic layer” and the state “Ca in the fifth atomic layer” (unconfirmed state)."], "states": {"about": "All of these are r²SCAN+rVV10's, unless a key names another method. An atom's number is its place in the cell, and a bonded neighbour is any atom within about 1.3 times the sum of the covalent radii, which at a saddle can be a mere contact. Atoms' moments are Hirshfeld's. A slab's gap and edges are those of the whole thin slab at its k-points, surface states and underside included, so they aren't the material's own. Those points omit Γ, so they can overstate even the slab's gap, and serve only to compare states. The dipole is the whole cell's, and is positive where its positive end is on top.", "each": [{"state": "Ca in an adatom's place", "formula": "CaIn₆₂B₃N₆₀H₉F₉", "forms_relaxed_by_dft": 1, "bonded_neighbours_Å": {"Ca143": "N16 2.49, In4 2.92, In6 2.98, In1 2.98"}, "bader_charges_e": {"Ca143": 1.23}, "moments_muB": {"cell": 2.0, "Ca143": 0.35, "In1": 0.34, "In6": 0.33, "N16": 0.24}, "gap_eV": {"r²SCAN+rVV10": 0.0, "HSE06-D3(BJ)": 0.0}, "dipole_e_Å": 2.19, "positions_Å": "In1 4.00 -0.14 20.19; In4 7.35 1.77 20.36; In6 4.00 3.68 20.20; N16 5.09 1.77 19.73; Ca143 5.09 1.77 22.21"}, {"state": "Ca in the top atomic layer (a site that bears an adatom)", "formula": "CaIn₆₂B₃N₆₀H₉F₉", "forms_relaxed_by_dft": 1, "bonded_neighbours_Å": {"Ca6": "N20 2.26, N17 2.27, N16 2.30, In143 3.78"}, "bader_charges_e": {"Ca6": 1.49}, "gap_eV": {"r²SCAN+rVV10": 0.0, "HSE06-D3(BJ)": 0.0}, "dipole_e_Å": 1.91, "positions_Å": "Ca6 4.08 3.55 20.35; N16 5.14 1.70 19.49; N17 2.00 3.54 19.45; N20 5.12 5.35 19.45; In143 5.68 0.77 22.35"}, {"state": "Ca in the top atomic layer (a threefold site)", "formula": "CaIn₆₂B₃N₆₀H₉F₉", "forms_relaxed_by_dft": 1, "bonded_neighbours_Å": {"Ca3": "N15 2.30, N17 2.30, N13 2.32"}, "bader_charges_e": {"Ca3": 1.5}, "moments_muB": {"cell": 2.0, "In143": 0.34, "In142": 0.34, "In6": 0.2, "In11": 0.2}, "gap_eV": {"r²SCAN+rVV10": 0.0, "HSE06-D3(BJ)": 0.0}, "dipole_e_Å": 1.85, "positions_Å": "Ca3 0.99 1.81 20.48; N13 2.03 0.01 19.45; N15 -1.06 1.80 19.44; N17 2.04 3.58 19.45"}, {"state": "Ca in the third atomic layer", "formula": "CaIn₆₂B₃N₆₀H₉F₉", "forms_relaxed_by_dft": 2, "bonded_neighbours_Å": {"Ca29": "N42 2.27, N43 2.27, N39 2.28, N17 2.43"}, "bader_charges_e": {"Ca29": 1.47}, "moments_muB": {"cell": 2.0, "In143": 0.32, "In144": 0.32, "In7": 0.23, "In6": 0.23}, "gap_eV": {"r²SCAN+rVV10": 0.0, "HSE06-D3(BJ)": 0.0}, "dipole_e_Å": 1.89, "positions_Å": "N17 2.04 3.54 19.71; Ca29 2.05 3.56 17.28; N39 0.97 1.67 16.61; N42 4.21 3.53 16.55; N43 0.95 5.41 16.54"}, {"state": "Ca in the fifth atomic layer", "formula": "CaIn₆₂B₃N₆₀H₉F₉", "forms_relaxed_by_dft": 2, "bonded_neighbours_Å": {"Ca51": "N63 2.29, N61 2.29, N65 2.29, N39 2.48"}, "bader_charges_e": {"Ca51": 1.48}, "moments_muB": {"cell": 2.0, "In144": 0.32, "In143": 0.31, "In9": 0.24, "In4": 0.21}, "gap_eV": {"r²SCAN+rVV10": 0.0, "HSE06-D3(BJ)": 0.0}, "dipole_e_Å": 1.98, "positions_Å": "N39 1.02 1.77 17.06; Ca51 1.02 1.76 14.58; N61 2.08 -0.06 13.68; N63 -1.10 1.77 13.70; N65 2.08 3.60 13.71"}]}, "notes_on_the_results": {"doubts": ["As DFT relaxed the state “Ca in the fifth atomic layer”, In3–N39 formed.", "The slab is bonded otherwise in the state “Ca in an adatom's place” than in “Ca in the fifth atomic layer” (In3–N39 parted), so the energy between them includes that rebuilding.", "The slab is bonded otherwise in the state “Ca in the top atomic layer (a site that bears an adatom)” than in “Ca in the fifth atomic layer” (In3–N39 parted), so the energy between them includes that rebuilding.", "The slab is bonded otherwise in the state “Ca in the top atomic layer (a threefold site)” than in “Ca in the fifth atomic layer” (Ca3–N39 parted), so the energy between them includes that rebuilding.", "The slab is bonded otherwise in the state “Ca in the third atomic layer” than in “Ca in the fifth atomic layer” (In3–N39 parted), so the energy between them includes that rebuilding.", "In the deep reference the dopant's carrier lies mostly on atoms of the surface. So that is no neutral dopant in the bulk, and each value depends on the reference's depth, through the two charges' attraction.", "The program warned of the electronic state or energy of the state “Ca in the fifth atomic layer” (unconfirmed state)."]}, "run_times": ["r²SCAN+rVV10 relaxation in our DFT code, with the learned potential PET-MAD choosing the steps, 7 runs (144 atoms): 1,132 to 6,559 s each on 32 vCPUs (AMD EPYC, Intel Xeon).", "r²SCAN+rVV10 single point in our DFT code, with a search for lower electronic states, 7 runs (144 atoms): 294 to 1,856 s each on 32 vCPUs (AMD EPYC, Intel Xeon).", "rev-vdW-DF2 single point in our DFT code, with a search for lower electronic states, 5 runs (144 atoms): 173 to 876 s each on 32 vCPUs (AMD EPYC, Intel Xeon).", "RPBE single point in our DFT code, with a search for lower electronic states, 5 runs (144 atoms): 402 to 673 s each on 32 vCPUs (AMD EPYC, Intel Xeon).", "HSE06-D3(BJ) single point in our DFT code, with a search for lower electronic states, 5 runs (144 atoms): 38 to 42 s each on one H100."]}